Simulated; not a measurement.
{"series": "Core levels of the products of the adsorption of the compounds MCl3 on bare cubic TaN(100), distorted", "what_changes": "the central atom M", "about": "These values are gathered from the members' own records, and the series may have further members that aren't given here. A pair of members is compared in the methods that have both. The methods disagree on it if two put it in opposite orders, each by more than any stated margin, and it's otherwise too close to tell if one is within that margin. Signs are counted likewise. A percentage is null where the mean size is within the margin. Agreement between methods doesn't show that they're right.", "quantities": [{"quantity": "shift of the named atom's line from the free molecule's, in eV", "methods_and_checks": ["Plane-wave PAW DFT in VASP 6.6.1, as the difference of total energies with and without a core hole, corrected on a surface for the hole's periodic images. Each functional takes the same structure, which r²SCAN+rVV10 in our DFT code relaxed, mostly from a learned potential's proposal. Each element's binding energies are tied to one measured line, so the functionals' agreement on their size shows little, and it's their changes between members that test them. The runs have a frozen core, and on our test molecules r²SCAN's 2p shifts of Al, Si, P and S were on average 6 to 7% larger than all-electron PySCF's, by up to 0.6 eV, and some metals' were off by as large a share or more. A small shift whose initial- and final-state parts nearly cancel can be off by a larger one. A member with unlike atoms of an element gives the sort that its note names. Unless the quantity names an element, that atom can be of another element from one member to the next, as the one that binds comes first. Outside metals each face has its own zero, its vacuum level, so a change of binding energy between faces includes that of their potentials, and spectra wouldn't show it as it stands. Members can differ in their site and coverage, and their own records have the known errors."], "members": [{"member": "PCl3", "note": "2p3/2 of P, bonded to N and 2 Ta of the surface; counted from free PCl3's P bonded to 3 Cl; its own record has a doubt; its sort is unchecked against measurements. Here the slab is probably too thin or too distorted, so Ta's lines may be off by 0.8 eV, which can be most of a shift, and others are less sure.", "r²SCAN": -7.6, "RPBE": -7.42, "PBEsol": -7.12}, {"member": "InCl3", "note": "3d5/2 of In in Cl2In, bonded to 2 Cl, and to Ta of the surface; counted from free InCl3's In bonded to 3 Cl; its own record has a doubt; its sort is unchecked against measurements. Here the slab is probably too thin or too distorted, so Ta's lines may be off by 0.8 eV, which can be most of a shift, and others are less sure.", "r²SCAN": -5.72, "RPBE": -5.58, "PBEsol": -5.38}], "agreement": {"margin": 0.1, "all methods": {"on_each_member's_sign": {"agree": 2, "disagree": 0}, "on_each_pair's_order": {"agree": 1, "disagree": 0}}, "RPBE against r²SCAN": {"on_each_member's_sign": {"agree": 2, "disagree": 0}, "on_each_pair's_order": {"agree": 1, "disagree": 0}, "mean_difference": 0.16, "mean_absolute_difference_as_percent_of_the_mean_size": 2.4, "mean_absolute_difference_in_changes_between_members_as_percent_of_their_mean_size": 2.1}, "PBEsol against r²SCAN": {"on_each_member's_sign": {"agree": 2, "disagree": 0}, "on_each_pair's_order": {"agree": 1, "disagree": 0}, "mean_difference": 0.41, "mean_absolute_difference_as_percent_of_the_mean_size": 6.2, "mean_absolute_difference_in_changes_between_members_as_percent_of_their_mean_size": 7.4}}}, {"quantity": "Cl 2p3/2 binding energy from the Fermi level, in eV", "methods_and_checks": ["Plane-wave PAW DFT in VASP 6.6.1, as the difference of total energies with and without a core hole, corrected on a surface for the hole's periodic images. Each functional takes the same structure, which r²SCAN+rVV10 in our DFT code relaxed, mostly from a learned potential's proposal. Each element's binding energies are tied to one measured line, so the functionals' agreement on their size shows little, and it's their changes between members that test them. The runs have a frozen core, and on our test molecules r²SCAN's 2p shifts of Al, Si, P and S were on average 6 to 7% larger than all-electron PySCF's, by up to 0.6 eV, and some metals' were off by as large a share or more. A small shift whose initial- and final-state parts nearly cancel can be off by a larger one. A member with unlike atoms of an element gives the sort that its note names. Unless the quantity names an element, that atom can be of another element from one member to the next, as the one that binds comes first. Outside metals each face has its own zero, its vacuum level, so a change of binding energy between faces includes that of their potentials, and spectra wouldn't show it as it stands. Members can differ in their site and coverage, and their own records have the known errors."], "members": [{"member": "PCl3", "note": "2p3/2 of Cl, bonded to Ta of the surface; its own record has a doubt; its sort is unchecked against measurements. Here the slab is probably too thin or too distorted, so Ta's lines may be off by 0.8 eV, which can be most of a shift, and others are less sure.", "r²SCAN": 198.18, "RPBE": 198.21, "PBEsol": 198.19}, {"member": "GaCl3", "note": "2p3/2 of Cl, bonded to Ta of the surface; its own record has a doubt; its sort is unchecked against measurements. Here the slab is probably too thin or too distorted, so Ta's lines may be off by 0.8 eV, which can be most of a shift, and others are less sure.", "r²SCAN": 198.4, "RPBE": 198.42, "PBEsol": 198.38}, {"member": "InCl3", "note": "2p3/2 of Cl in Cl2In, bonded to In, and to Ta of the surface; its own record has a doubt; its sort is unchecked against measurements. Here the slab is probably too thin or too distorted, so Ta's lines may be off by 0.8 eV, which can be most of a shift, and others are less sure.", "r²SCAN": 198.73, "RPBE": 198.75, "PBEsol": 198.73}], "agreement": {"margin": 0.1, "all methods": {"on_each_member's_sign": {"agree": 3, "disagree": 0}, "on_each_pair's_order": {"agree": 3, "disagree": 0}}, "RPBE against r²SCAN": {"on_each_member's_sign": {"agree": 3, "disagree": 0}, "on_each_pair's_order": {"agree": 3, "disagree": 0}, "mean_difference": 0.0233, "mean_absolute_difference_as_percent_of_the_mean_size": 0.0, "mean_absolute_difference_in_changes_between_members_as_percent_of_their_mean_size": 1.8}, "PBEsol against r²SCAN": {"on_each_member's_sign": {"agree": 3, "disagree": 0}, "on_each_pair's_order": {"agree": 3, "disagree": 0}, "mean_difference": -0.00333, "mean_absolute_difference_as_percent_of_the_mean_size": 0.0, "mean_absolute_difference_in_changes_between_members_as_percent_of_their_mean_size": 5.5}}}, {"quantity": "shift from the substrate's own line, of a surface atom that the species has changed, in eV", "methods_and_checks": ["Plane-wave PAW DFT in VASP 6.6.1, as the difference of total energies with and without a core hole, corrected on a surface for the hole's periodic images. Each functional takes the same structure, which r²SCAN+rVV10 in our DFT code relaxed, mostly from a learned potential's proposal. Each element's binding energies are tied to one measured line, so the functionals' agreement on their size shows little, and it's their changes between members that test them. The runs have a frozen core, and on our test molecules r²SCAN's 2p shifts of Al, Si, P and S were on average 6 to 7% larger than all-electron PySCF's, by up to 0.6 eV, and some metals' were off by as large a share or more. A small shift whose initial- and final-state parts nearly cancel can be off by a larger one. A member with unlike atoms of an element gives the sort that its note names. Unless the quantity names an element, that atom can be of another element from one member to the next, as the one that binds comes first. Outside metals each face has its own zero, its vacuum level, so a change of binding energy between faces includes that of their potentials, and spectra wouldn't show it as it stands. Members can differ in their site and coverage, and their own records have the known errors."], "members": [{"member": "PCl3", "note": "4f7/2 of surface Ta bonded to 5 N, and to Cl of the species; its own record has a doubt; its sort is unchecked against measurements. Here the slab is probably too thin or too distorted, so Ta's lines may be off by 0.8 eV, which can be most of a shift, and others are less sure.", "r²SCAN": 0.12, "RPBE": 0.05, "PBEsol": 0.04}, {"member": "GaCl3", "note": "4f7/2 of surface Ta bonded to 5 N, and to Cl of the species; its own record has a doubt; its sort is unchecked against measurements. Here the slab is probably too thin or too distorted, so Ta's lines may be off by 0.8 eV, which can be most of a shift, and others are less sure.", "r²SCAN": 0.02, "RPBE": -0.03, "PBEsol": -0.04}, {"member": "InCl3", "note": "4f7/2 of surface Ta bonded to 5 N, and to Cl of the species; its own record has a doubt; its sort is unchecked against measurements. Here the slab is probably too thin or too distorted, so Ta's lines may be off by 0.8 eV, which can be most of a shift, and others are less sure.", "r²SCAN": 0.07, "RPBE": 0.01, "PBEsol": 0.0}], "agreement": {"margin": 0.1, "all methods": {"on_each_member's_sign": {"agree": 0, "disagree": 0, "too_close_to_tell": 3}, "on_each_pair's_order": {"agree": 0, "disagree": 0, "too_close_to_tell": 3}}, "RPBE against r²SCAN": {"on_each_member's_sign": {"agree": 0, "disagree": 0, "too_close_to_tell": 3}, "on_each_pair's_order": {"agree": 0, "disagree": 0, "too_close_to_tell": 3}, "mean_difference": -0.06, "mean_absolute_difference_as_percent_of_the_mean_size": null, "mean_absolute_difference_in_changes_between_members_as_percent_of_their_mean_size": null}, "PBEsol against r²SCAN": {"on_each_member's_sign": {"agree": 0, "disagree": 0, "too_close_to_tell": 3}, "on_each_pair's_order": {"agree": 0, "disagree": 0, "too_close_to_tell": 3}, "mean_difference": -0.07, "mean_absolute_difference_as_percent_of_the_mean_size": null, "mean_absolute_difference_in_changes_between_members_as_percent_of_their_mean_size": null}}}]}